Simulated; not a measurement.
{"formula": "Mg2Cu2In", "space_group": "C2/m", "property": "Bader charges", "method": {"name": "r²SCAN, with Bader's analysis of the density", "program": "our DFT code", "known_error": "In our tests on over 100 crystals, our DFT code's and VASP's mean charges of an element differed by 0.01 e in the median, and by about 0.3 e at most, in perchlorates, where our DFT code's match a calculation with all the electrons."}, "notes": ["A Bader charge is not an oxidation state: in a salt it's usually smaller, and in an alloy it also counts how the atoms share the space.", "Our own script averages the atoms' charges, and gives any maximum of the density on a bond between two like atoms of a non-metal or metalloid to those atoms.", "Electrons between the atoms, as in an electride, count as an atom's unless the density has a maximum there.", "The remaining notes are on the crystal's structure and ground state.", "The crystal's structure is within 0.1 Å of space group Immm."], "values": {"mean_charges_e": {"Mg": 1.54, "Cu": -1.18, "In": -0.73}, "mean_basin_volumes_Å3": {"Mg": 6.8, "Cu": 23.2, "In": 27.9}}, "structure": {"cell": {"a": 9.295, "b": 4.313, "c": 5.305, "beta": 124.31}, "sites": [["Mg", "4i", 0.1941, 0, 0.6926], ["Cu", "4i", 0.4988, 0, 0.2736], ["In", "2a", 0, 0, 0]], "relaxed_in": "r²SCAN", "starting_structure": "a calculated one from the Alexandria database"}, "ground_state": {"method": "r²SCAN", "program": "our DFT code", "energy_above_hull_meV_per_atom": 31, "magnetic_order": "none"}, "run_times": {"this_property": ["Our DFT code, r²SCAN single point with Bader charges (5 atoms, 1,080 k-points): 24 s on 4 vCPUs (AMD EPYC)."]}}